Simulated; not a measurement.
{"formula": "Pd4Au3Al", "space_group": "I4/mmm", "property": "band gap", "method": {"name": "HSE06, without phonons or spin–orbit coupling", "program": "dft", "known_error": "In our tests HSE06 closed several narrow gaps, of up to 0.3 eV, and an optical one of 0.75 eV. A zero can also be false where the real crystal has a lower symmetry."}, "structure": {"cell": {"a": 4.13, "c": 14.713}, "sites": [["Pd", "8g", 0, 0.5, 0.1181], ["Au", "2a", 0, 0, 0], ["Au", "4e", 0, 0, 0.2491], ["Al", "2b", 0, 0, 0.5]], "relaxed_in": "r²SCAN", "starting_structure": "a calculated one from the Alexandria database"}, "values": {"band_gap_eV": 0.0, "band_gap_with_spin_orbit_eV": null}, "ground_state": {"method": "r²SCAN", "program": "dft", "energy_above_hull_meV_per_atom": 8, "band_gap_eV": 0.0, "band_gap_with_spin_orbit_eV": 0.0, "magnetic_order": "none"}, "notes_on_the_results": {"notes": ["HSE06 with spin–orbit coupling wasn't run, since so plain a metal would have no gap with it either."]}, "run_times": {"this_property": ["HSE06 single point with band energies (8 atoms, 147 k-points, bands at 9 k-points): 21 s on 16 vCPUs (AMD EPYC)."]}}